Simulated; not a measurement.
{"formula": "CdBeTe2", "space_group": "Cm", "property": "spin–orbit splittings at the band edges", "method": {"name": "r²SCAN with spin–orbit coupling", "program": "dft", "known_error": "In our tests on 11 semiconductors with no atom heavier than tellurium, r²SCAN's split-off energies were typically 5% under the measured ones (in Carrier and Wei, arXiv:cond-mat/0403409), while its gaps are usually too narrow, and its spin splittings have had only one test against measurement (Sakano et al., arXiv:1205.3005)."}, "notes": ["The bands, and so the gap, were made self-consistent with spin–orbit coupling, with no atom moved.", "Coordinates of k are in the reciprocal axes of the conventional cell.", "The remaining notes are on the crystal's structure and ground state.", "The gap in r²SCAN+rVV10 is typically 20 to 30% too narrow, by our tests.", "With spin–orbit coupling a gap in r²SCAN+rVV10 is usually too narrow, so it needn't be nearer the real one than the gap without."], "caution": "Some of these results are doubtful; see the notes after them.", "values": {"r²SCAN_gap_without_the_coupling_eV": 2.14, "r²SCAN_gap_with_the_coupling_eV": 1.94, "valence_top_at": "near k = (0, 0.01, 0)", "conduction_bottom_at": "Γ", "valence_spin_splitting_meV": 9, "valence_spin_splitting_coefficient_α_eV_Å": 0.42, "conduction_spin_splitting_meV": 0, "conduction_spin_splitting_coefficient_α_eV_Å": 0.08}, "structure": {"cell": {"a": 14.109, "b": 4.234, "c": 7.558, "beta": 98.94}, "sites": [["Cd", "2a", 0, 0, 0], ["Cd", "2a", 0.2404, 0, 0.7276], ["Be", "2a", 0.4896, 0, 0.4739], ["Be", "2a", 0.7484, 0, 0.2456], ["Te", "2a", 0.2011, 0, 0.0803], ["Te", "2a", 0.4409, 0, 0.7684], ["Te", "2a", 0.665, 0, 0.5077], ["Te", "2a", 0.9244, 0, 0.3226]], "relaxed_in": "r²SCAN+rVV10", "starting_structure": "a calculated one from the Alexandria database"}, "ground_state": {"method": "r²SCAN+rVV10", "program": "dft", "energy_above_hull_meV_per_atom": 38, "magnetic_order": "none"}, "notes_on_the_results": {"notes": ["Without the coupling, the valence edge at Γ has three levels within 358 meV. With it, the second pair of levels there lies 230 meV lower than the first, and the third 749 meV lower. The closest fit to one threefold level has a split-off energy of 583 meV. That doesn't count as a value, since levels so far apart may be unrelated, and fit by chance.", "Without the coupling, the conduction edge isn't a threefold level that lies clear of the other bands, so it gets no split-off energy.", "Spins at the valence edge: the band's two branches lie 8.5 meV apart. The edge lies 0.010 Å⁻¹ from Γ, where time reversal makes them meet, and 1.4 meV higher than the band there. Near Γ they part by 2αk, with a linear coefficient α of 0.42 eV Å along [0 1 0], 0.06 along [1 0 2], and next to nothing at right angles to both. The spins keep mostly to one axis, roughly along [1 0 0]. Their component along it makes up 99% of their squared length, with each direction of k weighted by its splitting squared. Rashba's pattern makes up 58% of the spins' squared length, with the same weights.", "Spins at the conduction edge: the band's two branches lie within 1 meV of each other. Near Γ they part by 2αk, with a linear coefficient α of 0.08 eV Å roughly along [1 0 3], under 0.05 along [0 1 0], and next to nothing at right angles to both. The spins mix Rashba's pattern with Dresselhaus's. Their component along any one axis makes up at most 78% of their squared length, with each direction of k weighted by its splitting squared. Rashba's pattern makes up 33% of the spins' squared length, with the same weights.", "The remaining notes are on the crystal's structure and ground state.", "Another structure of this formula, one built by analogy in space group I-42d, lies 20 meV per atom below the crystal."]}, "run_times": {"this_property": ["r²SCAN single point, 2 runs (8 atoms): 9 s (48 k-points) and 23 s (200 k-points) on 4 vCPUs (AMD EPYC).", "r²SCAN single point with band energies, 3 runs (8 atoms, 48 k-points): from 12 s (bands at 15 k-points) to 31 s (bands at 97 k-points) on 4 vCPUs (AMD EPYC), summing to 57 s.", "r²SCAN+SOC single point with band energies (8 atoms, 48 k-points, with a search for the band edges over many further k-points): 36 s on 16 vCPUs (AMD EPYC).", "Together these used 16 vCPU-minutes."]}}